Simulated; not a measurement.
{"material": "amorphous SiO₂/largely crystalline HfO₂ with an oxide layer of 75% Ta and 25% Mg", "family": "dipole layers between amorphous silica and largely crystalline hafnia", "design": {"dopant": "Mg", "codopant": "Ta", "share": 75}, "added_cations_1e14_per_cm2": {"Mg": 1.81, "Ta": 5.44}, "method": "Learned potentials made this structure. NEP89 quenched the two films, and PET-MAD relaxed them, and then, with every mass set to 25 u, melted the middle of the stack at 5000 K, held it at 3200 K for 4.5 ps, cooled it to 1400 K in 9 ps and then to 100 K, and relaxed it. r²SCAN at 500 eV (PAW, Γ point, dipole correction) then relaxed it for up to 12 steps, towards 0.12 eV/Å. Atoms tagged 0 stayed where the potentials put them, and those tagged 2 moved as one body. The undoped stacks' and crystalline oxides' values were calculated beforehand in the DFT code, with the same PAW files. A threshold shift is the vacuum step of a blank, which is the same stack with a layer of HfO₂, less this stack's.", "check_against_measurements": "This method missed its check: for six elements, differences between mean shifts were 0.32 V off, where 0.25 was allowed and predicting no change gives 0.44. That supports a large change's direction, and not its size. The other quantities are unchecked.", "limits": "There is no silicon channel, gate metal or fixed charge, and the layer was put at the interface by hand. The potentials have no explicit long-range electrostatics. PET-MAD's energies favour large dipoles more than r²SCAN's do, so it probably exaggerates differences between layers. The slab's free faces can set its gap. The melt's height is fixed by an assumed volume for each oxide, which the added thickness mostly repeats.", "note": "This is one small glass. Its step scatters from glass to glass by 0.6 to 1.2 V, depending on the layer, so only the mean of many is a prediction. A state's shares are as the DFT code divides it among the atoms, and another division would give other shares.", "zero_of_the_shifts": "The blank only adds HfO₂ to HfO₂, which should shift nothing, yet its vacuum step lies 0.26 ± 0.05 V from that of the stack with no layer, for an unknown cause. So the zero of these shifts is unsure by about that much, and those from the blank were mostly more negative than the measured ones. This layer's mean shift is negative from the blank and positive from the stack with no layer, so the calculation doesn't show which way it moves a threshold.", "threshold_shift_of_all_cells_V": {"mean": -0.148, "standard_error": 0.067, "cells": 127, "mean_from_the_stack_with_no_layer": 0.116}, "r2SCAN": {"vacuum_step_hafnia_less_silica_eV": -1.901, "slab_gap_eV": 3.631, "highest_filled_state_shares": {"O": 0.94, "Si": 0.04, "Hf": 0.0, "Ta": 0.0, "Mg": 0.02}, "lowest_empty_state_shares": {"O": 0.34, "Si": 0.0, "Hf": 0.09, "Ta": 0.56, "Mg": 0.01}, "threshold_shift_V": 0.606, "largest_force_left_eV_per_angstrom": 0.1, "dopants": {"Mg": {"effective_coordination_number": 4.4, "oxygen_bond_angstrom": 2.009, "share_of_its_oxygens_on_Si": 0.22, "share_of_its_oxygens_on_Hf": 0.56}, "Ta": {"effective_coordination_number": 4.9, "oxygen_bond_angstrom": 1.941, "share_of_its_oxygens_on_Si": 0.25, "share_of_its_oxygens_on_Hf": 0.68}}, "Si_O_Si_bridges": 43, "oxygens_on_one_Si": 10, "O_O_bonds": 0}, "structure_from_the_learned_potentials": {"cell_angstrom": [10.5, 10.5, 29.0], "elements": "O O Si O O O O Si O O O Si O O O Si O Si Si O O O O O O O Si O Si Si O O O Si O O Si O Si O Si O O O O Si O O Si O Si O O O O Si O O Si O O Si Si O O Si Si O Si Si O O O O Hf O O O O O O O O O Hf Hf O Hf Hf O O Hf O Hf O O O Hf O Hf Hf O O O O O O Hf Hf O O O Hf Hf O O Hf O Hf O O Hf O O O Hf O O O O Hf Hf O Hf O O O Hf O O O O Hf Hf O Ta O O Mg O O O O O O Ta O O Ta O Ta Ta O O O Ta O Mg O", "tags": "1000100110000110010010110010011010101111100110011111001110000100111100112212111222122212111221121121212122212211121212112222122111122211211121211111111111111111111111111", "positions_angstrom": [[6.329, 9.119, 9.802], [10.329, 9.98, 5.369], [3.38, 1.358, 6.072], [6.757, 5.049, 8.266], [0.687, 9.464, 9.902], [6.169, 8.656, 5.568], [4.841, 9.188, 7.751], [3.476, 8.683, 11.65], [4.774, 4.744, 12.74], [3.032, 5.545, 5.144], [8.821, 7.913, 5.445], [7.364, 7.682, 6.112], [7.902, 3.769, 6.297], [8.214, 7.661, 10.509], [3.01, 2.446, 10.152], [0.332, 0.782, 6.187], [10.494, 8.426, 7.477], [4.11, 2.113, 9.078], [10.331, 9.633, 8.566], [9.469, 2.91, 8.293], [0.472, 2.412, 10.444], [4.723, 3.605, 8.893], [5.405, 5.698, 10.37], [5.034, 0.836, 9.52], [10.488, 4.592, 6.589], [1.016, 7.548, 5.178], [10.199, 3.556, 9.623], [3.54, 8.05, 5.806], [9.413, 3.357, 6.732], [5.134, 6.092, 11.913], [3.66, 0.283, 14.871], [0.295, 0.471, 7.791], [2.09, 3.173, 12.529], [10.304, 8.426, 5.847], [3.978, 7.2, 12.017], [1.853, 0.997, 5.751], [0.988, 9.915, 11.42], [6.499, 6.824, 12.469], [1.886, 2.271, 11.267], [8.633, 2.03, 12.137], [4.724, 0.241, 13.654], [9.912, 2.078, 5.865], [6.963, 6.157, 5.808], [6.769, 3.423, 10.554], [0.764, 4.67, 9.061], [3.625, 4.202, 5.91], [1.872, 6.428, 7.309], [1.895, 8.712, 12.031], [7.691, 8.518, 9.196], [3.715, 9.034, 10.081], [5.954, 4.424, 9.538], [10.099, 10.287, 12.172], [3.558, 1.579, 7.679], [3.666, 2.724, 5.22], [6.409, 3.078, 15.55], [4.936, 9.728, 9.27], [1.945, 0.682, 11.613], [4.324, 0.111, 5.605], [2.386, 6.914, 5.825], [5.187, 4.408, 6.277], [7.48, 7.823, 7.712], [7.941, 7.591, 12.117], [4.714, 9.126, 6.15], [2.556, 3.998, 7.133], [8.928, 6.519, 12.854], [9.516, 1.024, 13.042], [8.012, 3.465, 11.626], [4.326, 9.845, 12.399], [6.7, 4.818, 6.654], [1.29, 4.928, 7.545], [9.162, 4.193, 10.716], [8.763, 9.706, 8.963], [6.39, 5.636, 23.792], [1.14, 8.39, 22.031], [7.122, 2.189, 17.15], [1.132, 5.662, 21.84], [2.703, 4.835, 20.121], [3.103, 6.385, 15.107], [9.094, 2.144, 16.628], [4.644, 8.392, 22.02], [4.643, 0.417, 21.835], [6.391, 0.386, 23.787], [3.562, 8.397, 16.745], [2.888, 5.638, 23.786], [9.893, 9.51, 22.329], [8.139, 1.673, 23.424], [2.625, 1.662, 19.026], [8.139, 6.922, 23.422], [1.013, 0.536, 19.698], [2.77, 9.837, 20.232], [1.546, 1.887, 16.426], [4.64, 1.675, 23.418], [4.639, 3.141, 22.029], [4.683, 1.175, 19.502], [4.689, 9.904, 18.466], [9.89, 8.075, 23.856], [9.619, 6.518, 18.958], [10.098, 8.34, 17.988], [6.388, 8.077, 23.844], [4.696, 5.232, 19.458], [4.64, 6.927, 23.413], [8.101, 4.113, 18.125], [6.388, 2.827, 23.853], [5.74, 5.922, 17.854], [1.136, 3.138, 22.029], [9.887, 5.633, 23.792], [8.146, 8.387, 22.031], [10.361, 0.878, 15.902], [9.885, 4.257, 22.322], [9.887, 2.825, 23.849], [4.673, 1.529, 17.205], [9.783, 1.41, 19.256], [6.249, 8.234, 18.752], [2.887, 4.258, 22.322], [10.002, 9.532, 20.194], [2.893, 8.076, 23.843], [2.956, 8.601, 18.67], [9.893, 0.384, 23.801], [4.853, 10.087, 16.37], [3.365, 5.123, 17.341], [2.888, 2.826, 23.849], [2.893, 9.509, 22.318], [8.146, 0.411, 21.844], [4.641, 5.662, 21.836], [0.536, 7.144, 16.616], [1.138, 1.673, 23.421], [2.894, 0.385, 23.786], [4.348, 7.358, 19.374], [9.517, 9.507, 16.194], [6.443, 4.449, 20.237], [8.259, 0.151, 19.736], [6.39, 4.258, 22.323], [8.136, 3.134, 22.029], [1.137, 6.924, 23.42], [8.671, 0.474, 14.332], [6.719, 1.51, 19.079], [8.137, 5.661, 21.84], [3.155, 2.869, 17.334], [5.882, 9.824, 14.443], [1.475, 7.278, 19.151], [1.136, 0.415, 21.84], [0.22, 1.626, 14.017], [6.397, 9.51, 22.318], [4.827, 6.604, 16.245], [0.927, 4.619, 18.006], [5.216, 3.518, 14.162], [7.92, 8.937, 13.038], [7.2, 6.879, 19.736], [1.776, 2.908, 14.362], [0.98, 4.399, 15.405], [6.452, 9.65, 20.241], [5.941, 5.546, 14.923], [8.188, 9.081, 18.401], [5.206, 1.777, 13.322], [7.456, 4.164, 13.005], [7.849, 5.728, 14.268], [1.103, 9.759, 18.068], [8.867, 4.908, 15.45], [1.786, 5.789, 16.253], [9.893, 4.448, 20.261], [0.953, 5.533, 19.664], [8.152, 5.264, 19.62], [6.048, 8.322, 16.649], [7.936, 7.492, 15.152], [6.952, 0.286, 16.456], [7.751, 9.346, 14.996], [4.522, 3.243, 18.932], [9.79, 4.018, 16.903], [3.685, 3.333, 15.201]]}, "structure_after_r2SCAN": {"cell_angstrom": [10.5, 10.5, 29.0], "elements": "O O Si O O O O Si O O O Si O O O Si O Si Si O O O O O O O Si O Si Si O O O Si O O Si O Si O Si O O O O Si O O Si O Si O O O O Si O O Si O O Si Si O O Si Si O Si Si O O O O Hf O O O O O O O O O Hf Hf O Hf Hf O O Hf O Hf O O O Hf O Hf Hf O O O O O O Hf Hf O O O Hf Hf O O Hf O Hf O O Hf O O O Hf O O O O Hf Hf O Hf O O O Hf O O O O Hf Hf O Ta O O Mg O O O O O O Ta O O Ta O Ta Ta O O O Ta O Mg O", "tags": "1000100110000110010010110010011010101111100110011111001110000100111100112212111222122212111221121121212122212211121212112222122111122211211121211111111111111111111111111", "positions_angstrom": [[6.32, 9.113, 9.808], [10.329, 9.98, 5.369], [3.38, 1.358, 6.072], [6.757, 5.049, 8.266], [0.73, 9.438, 9.862], [6.169, 8.656, 5.568], [4.841, 9.188, 7.751], [3.432, 8.621, 11.559], [4.708, 4.686, 12.609], [3.032, 5.545, 5.144], [8.821, 7.913, 5.445], [7.364, 7.682, 6.112], [7.902, 3.769, 6.297], [8.178, 7.582, 10.454], [2.976, 2.424, 10.106], [0.332, 0.782, 6.187], [10.494, 8.426, 7.477], [4.112, 2.107, 9.072], [10.331, 9.633, 8.566], [9.469, 2.91, 8.293], [0.45, 2.398, 10.443], [4.723, 3.605, 8.893], [5.41, 5.711, 10.308], [5.0, 0.812, 9.537], [10.488, 4.592, 6.589], [1.016, 7.548, 5.178], [10.197, 3.552, 9.618], [3.54, 8.05, 5.806], [9.413, 3.357, 6.732], [5.09, 6.058, 11.842], [3.594, 0.227, 14.674], [0.295, 0.471, 7.791], [2.134, 3.145, 12.487], [10.304, 8.426, 5.847], [3.926, 7.148, 11.96], [1.853, 0.997, 5.751], [0.98, 9.886, 11.383], [6.452, 6.762, 12.434], [1.874, 2.247, 11.235], [8.556, 1.938, 12.035], [4.685, 0.199, 13.482], [9.912, 2.078, 5.865], [6.963, 6.157, 5.808], [6.752, 3.384, 10.489], [0.765, 4.663, 9.063], [3.625, 4.202, 5.91], [1.872, 6.428, 7.309], [1.874, 8.684, 12.009], [7.677, 8.511, 9.187], [3.669, 8.96, 9.993], [5.952, 4.418, 9.512], [10.053, 10.206, 12.081], [3.558, 1.579, 7.679], [3.666, 2.724, 5.22], [6.337, 2.956, 15.38], [4.919, 9.705, 9.269], [1.916, 0.661, 11.607], [4.324, 0.111, 5.605], [2.386, 6.914, 5.825], [5.187, 4.408, 6.277], [7.48, 7.823, 7.712], [7.903, 7.501, 12.051], [4.714, 9.126, 6.15], [2.556, 3.998, 7.133], [8.879, 6.419, 12.78], [9.444, 0.939, 12.933], [7.979, 3.4, 11.562], [4.331, 9.782, 12.24], [6.7, 4.818, 6.654], [1.29, 4.928, 7.545], [9.146, 4.164, 10.714], [8.769, 9.691, 8.994], [6.291, 5.459, 23.554], [1.041, 8.213, 21.794], [7.046, 2.09, 16.981], [1.033, 5.485, 21.602], [2.61, 4.686, 19.896], [2.984, 6.284, 14.889], [9.014, 1.998, 16.454], [4.545, 8.215, 21.782], [4.544, 0.24, 21.597], [6.292, 0.209, 23.55], [3.443, 8.322, 16.509], [2.789, 5.46, 23.548], [9.794, 9.333, 22.091], [8.04, 1.496, 23.187], [2.538, 1.545, 18.853], [8.04, 6.745, 23.184], [0.93, 0.403, 19.472], [2.649, 9.674, 20.009], [1.468, 1.786, 16.267], [4.541, 1.498, 23.181], [4.54, 2.963, 21.792], [4.59, 1.048, 19.274], [4.585, 9.769, 18.269], [9.791, 7.898, 23.619], [9.52, 6.37, 18.772], [10.003, 8.2, 17.813], [6.289, 7.9, 23.606], [4.611, 5.113, 19.246], [4.541, 6.75, 23.176], [8.007, 3.965, 17.927], [6.289, 2.65, 23.615], [5.647, 5.819, 17.638], [1.037, 2.96, 21.791], [9.788, 5.456, 23.554], [8.047, 8.21, 21.794], [10.299, 0.743, 15.752], [9.786, 4.08, 22.084], [9.788, 2.648, 23.612], [4.579, 1.407, 17.041], [9.68, 1.239, 19.043], [6.145, 8.075, 18.523], [2.788, 4.081, 22.084], [9.907, 9.36, 19.951], [2.794, 7.899, 23.605], [2.847, 8.472, 18.432], [9.794, 0.207, 23.563], [4.753, 9.992, 16.175], [3.257, 5.05, 17.124], [2.788, 2.649, 23.611], [2.794, 9.332, 22.08], [8.047, 0.234, 21.606], [4.542, 5.485, 21.598], [0.415, 7.025, 16.421], [1.039, 1.496, 23.183], [2.796, 0.208, 23.548], [4.228, 7.227, 19.132], [9.428, 9.391, 16.046], [6.347, 4.289, 20.014], [8.149, -0.017, 19.504], [6.291, 4.081, 22.086], [8.038, 2.956, 21.791], [1.038, 6.747, 23.183], [8.608, 0.38, 14.225], [6.623, 1.371, 18.904], [8.038, 5.484, 21.602], [3.068, 2.782, 17.152], [5.839, 9.812, 14.29], [1.37, 7.145, 18.934], [1.036, 0.238, 21.602], [0.152, 1.542, 13.89], [6.298, 9.332, 22.08], [4.694, 6.494, 16.041], [0.853, 4.484, 17.791], [5.138, 3.441, 14.006], [7.886, 8.847, 12.962], [7.068, 6.721, 19.542], [1.718, 2.758, 14.262], [0.88, 4.275, 15.208], [6.36, 9.475, 20.018], [5.849, 5.429, 14.787], [8.077, 8.898, 18.191], [5.151, 1.727, 13.13], [7.385, 4.074, 12.929], [7.779, 5.645, 14.183], [1.014, 9.643, 17.837], [8.793, 4.793, 15.338], [1.667, 5.682, 16.029], [9.802, 4.286, 20.026], [0.857, 5.39, 19.445], [8.052, 5.124, 19.415], [5.923, 8.209, 16.423], [7.866, 7.385, 15.076], [6.874, 0.164, 16.343], [7.68, 9.249, 14.896], [4.444, 3.142, 18.704], [9.73, 3.852, 16.718], [3.626, 3.233, 15.077]]}, "run_times": ["melt and quench of 2 cells with the learned potential PET-MAD, 64 runs (169 atoms): 2,224 to 4,476 s each on 4 vCPUs (AMD EPYC, Intel Xeon).", "r²SCAN relaxation, 128 runs (169 atoms): 119 to 1,225 s each on 16 vCPUs (AMD EPYC, Intel Xeon).", "HSE06 single point, 4 runs (169 atoms): 440 to 830 s each on 16 vCPUs (AMD EPYC, Intel Xeon)."]}